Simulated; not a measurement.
{"formula": "Bi2O2S", "space_group": "I4/mmm", "property": "electronic permittivity and Born charges", "method": {"name": "HSE06 perturbation theory, with the ions held, on the structure from r²SCAN", "program": "dft", "known_error": "In our tests of HSE06 on 19 crystals without moments, the electronic permittivity was typically 2% from the measured one, and at worst 35% too low."}, "notes": ["The indices and the reflectance, at normal incidence, hold well below the gap and above the vibrations, and the polarisability is by Clausius and Mossotti's relation. A single permittivity is a mean over directions, and the single index and the reflectance follow from the mean electronic permittivity. The principal indices are listed lowest first, and the birefringence is their spread.", "Tensors have x along a and y in the plane of a and b, and a Born tensor is that of the atom at its site's listed position, with a row for each direction of the field.", "The values leave out spin–orbit coupling.", "The remaining notes are on the crystal's structure and ground state.", "Without spin–orbit coupling, the gap in r²SCAN of a compound of Pb, Bi or Po can be far wider than the real one, as it is in PbTe and Bi₂Te₃.", "With spin–orbit coupling a gap in r²SCAN is usually too narrow, so it needn't be nearer the real one than the gap without."], "caution": "Some of these results are doubtful; see the notes after them.", "structure": {"cell": {"a": 3.839, "c": 12.029}, "sites": [["Bi", "4e", 0, 0, 0.356], ["O", "4d", 0, 0.5, 0.25], ["S", "2a", 0, 0, 0]], "relaxed_in": "r²SCAN", "starting_structure": "a calculated one from the Alexandria database"}, "values": {"electronic_permittivity": 9.23, "refractive_index": 3.04, "principal_refractive_indices": [2.848, 3.128, 3.128], "birefringence": 0.28, "reflectance_below_the_gap": 0.255, "electronic_polarisability_Å3_per_formula_unit": 15.5, "electronic_permittivity_tensor": [[9.78, 0, 0], [0, 9.78, 0], [0, 0, 8.11]], "born_charges_e": [{"site": "Bi", "mean": 5.67, "tensor": [[5.85, 0, 0], [0, 5.85, 0], [0, 0, 5.31]]}, {"site": "O", "mean": -3.76, "tensor": [[-3.76, 0, 0], [0, -3.76, 0], [0, 0, -3.77]]}, {"site": "S", "mean": -3.82, "tensor": [[-4.18, 0, 0], [0, -4.18, 0], [0, 0, -3.09]]}]}, "ground_state": {"method": "r²SCAN", "program": "dft", "energy_above_hull_meV_per_atom": 0, "magnetic_order": "none"}, "notes_on_the_results": {"notes": ["Where the gap without exact exchange is narrow or closed, as it is here, HSE06's electronic permittivity can be far off. In our test on PbS, as HSE06 relaxed it, it was 24% too low.", "The structure's stability wasn't tested in HSE06. In r²SCAN a vibration at Γ is imaginary, at 36i cm⁻¹."]}, "run_times": {"this_property": ["HSE06 single point (5 atoms, 75 k-points): 8 s on 16 vCPUs (AMD EPYC).", "HSE06 DFPT permittivity and Born charges with their ground state (5 atoms, 75 k-points, 1,008-point k-mesh for the field's response in a reduced basis, 2,816-point k-mesh for the sum of the electric susceptibility, 3×3×3 k-mesh for the exact exchange in that response): 5.7 min on 32 vCPUs (AMD EPYC).", "Together these used 3.0 vCPU-hours."]}}